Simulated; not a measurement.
{"formula": "Cu2GaAsSe4", "space_group": "I-42m", "property": "band gap under pressure", "method": {"name": "r²SCAN, from cells of slightly less and more volume with the shape and atoms relaxed, at 0 K", "program": "dft", "known_error": "In our tests of r²SCAN on nine mostly stiff crystals without moments, the gap's dE/d ln V was on average 1.0 eV from the measured one and its dE/dP 7 meV per GPa, though a soft crystal's error per GPa can be many times that."}, "notes": ["The remaining notes are on the crystal's structure and ground state.", "r²SCAN puts Cu's and Ag's filled d levels too high, so such a compound's gap is typically 0.6 to 1.1 eV too narrow, and can close."], "caution": "Some of these results are doubtful; see the notes after them.", "values": {"gap_slope_with_pressure_meV_per_GPa": -29.2, "gap_slope_with_log_volume_eV": 1.91, "least_direct_gap_slope_with_log_volume_eV": 0.25, "hydrostatic_bulk_modulus_GPa": 65.4}, "structure": {"cell": {"a": 5.71, "c": 11.322}, "sites": [["Cu", "4d", 0, 0.5, 0.25], ["Ga", "2a", 0, 0, 0], ["As", "2b", 0, 0, 0.5], ["Se", "8i", 0.2347, 0.2347, 0.1351]], "relaxed_in": "r²SCAN", "starting_structure": "a calculated one from the Alexandria database"}, "ground_state": {"method": "r²SCAN", "program": "dft", "energy_above_hull_meV_per_atom": 114, "band_gap_eV": 0.12, "magnetic_order": "none"}, "notes_on_the_results": {"notes": ["With 1% less and more volume (steps of 0.01 in ln V), and the shape and atoms relaxed, the pressure changes by +0.67 and −0.64 GPa, which is a bulk modulus of 65.4 GPa. Each 1% of volume changes a by 0.31% and c by 0.39%.", "The r²SCAN gap changes by −19 meV when squeezed and by +19 meV when stretched, so dE/d ln V is 1.91 eV and dE/dP is −29.2 meV per GPa.", "The least direct gap changes by −2 meV when squeezed and by +3 meV when stretched, so its dE/d ln V is 0.25 eV and its dE/dP is −3.9 meV per GPa.", "In this method a strain lowers the structure's energy, so it is mechanically unstable, and these results are for it with its symmetry kept.", "A slope of under 1 eV in the volume is within the method's error, so even its sign is unsure."]}, "run_times": {"this_property": ["r²SCAN relaxation in a fixed cell, 5 runs (8 atoms, 200 k-points): from 12 s (1 step) to 21 s (3 steps) on 4 vCPUs (AMD EPYC), summing to 80 s.", "r²SCAN single point with band energies, 3 runs (8 atoms, 147 k-points, bands at 70 k-points): 18 to 19 s each on 4 vCPUs (AMD EPYC), summing to 56 s.", "Together these used 9.1 vCPU-minutes."]}}